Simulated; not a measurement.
{"formula": "Ca2Rh3As4", "space_group": "Fmmm", "property": "electric field gradients and quadrupole couplings", "method": {"name": "r²SCAN", "program": "dft", "known_error": "In our tests on 74 crystals, none a known magnet or with a U, 83 quadrupole couplings lay typically 10% from the measured ones, but small ones can be far off, and in four salts with nearly degenerate d orbitals Fe's Mössbauer splittings were mostly 1.6 to 3 times too large."}, "notes": ["The gradients are for atoms at rest. Vzz is the tensor's principal value of largest size. A coupling is the size of eQVzz/h, for the isotope's tabulated quadrupole moment Q (Stone, IAEA, INDC(NDS)-0833, 2021). A site's number counts its element's sites in the structure's order.", "The gradients are those of the magnetic state, whose order, uneven filling of the orbitals or slight distortion can give a site a gradient or an asymmetry that the structure's symmetry forbids. Where it makes a site's atoms differ, the largest is given. An NQR line leaves out the hyperfine field of that order, which would split it."], "caution": "Some of these results are doubtful; see the notes after them.", "structure": {"cell": {"a": 5.627, "b": 9.96, "c": 12.436}, "sites": [["Ca", "8i", 0, 0, 0.3617], ["Rh", "4a", 0, 0, 0], ["Rh", "8e", 0.25, 0.25, 0], ["As", "16m", 0, 0.1612, 0.1478]], "relaxed_in": "r²SCAN", "starting_structure": "a calculated one from the Alexandria database"}, "values": {"sites": {"Ca": {"Vzz_1e21_V_per_m2": 0.91, "asymmetry": 0.25, "isotope": "43Ca", "quadrupole_coupling_size_MHz": 0.898, "highest_NQR_line_MHz": 0.191}, "Rh1": {"Vzz_1e21_V_per_m2": -6.72, "asymmetry": 0.04}, "Rh2": {"Vzz_1e21_V_per_m2": -4.67, "asymmetry": 0.82}, "As": {"Vzz_1e21_V_per_m2": -15.9, "asymmetry": 0.15, "Vzz_axis": "at 52° to its shortest bond (to Rh)", "isotope": "75As", "quadrupole_coupling_size_MHz": 120, "highest_NQR_line_MHz": 60.0}}}, "ground_state": {"method": "r²SCAN", "program": "dft", "energy_above_hull_meV_per_atom": 127, "magnetic_order": "ferromagnetic", "kind_of_order_is_decided_in_this_method": false}, "notes_on_the_results": {"notes": ["Among the atoms of As, Vzz lies along 2 different directions.", "By Löwdin's projections, As's p orbital along the axis of Vzz holds 1.32 electrons, and the two across it 1.12 each on average. These counts move charge from anions to cations, so they compare only between sites with like neighbours, and to about 0.03 electron. In our tests an imbalance of under 0.2 electron followed the gradient poorly.", "At Ca, Rh1 and Rh2, a coarser mesh of k-points may change the gradient by up to a quarter, or by 0.04 × 10²¹ V/m² where it is small.", "Where the asymmetry is near 1, Vzz's sign and axis say little.", "The remaining notes are on the crystal's structure and ground state.", "The magnetic order is undecided, since the lowest states are too close to rank with confidence. DFT often gives a metal weak moments that the real one lacks, so this one's may not be real."]}, "run_times": {"this_property": ["r²SCAN single point with electric field gradients, 2 runs (9 atoms, spin-polarised): 42 s (1,296 k-points) and 1.8 min (2,700 k-points) on 16 vCPUs.", "r²SCAN single point (9 atoms, 500 k-points, spin-polarised): 28 s on 16 vCPUs (AMD EPYC).", "Together these used 47 vCPU-minutes."]}}